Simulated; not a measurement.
{"fragment": "TiF4", "formula": "TiF4", "covered_by": "F*, 24 in the cell, or 17.5 a nm²", "face": "γ-TiAl(110)", "about": "Part of a network of reactions for the thermal atomic layer deposition of TiAl on itself. The slab was cut from the crystal at rev-vdW-DF2's lattice (a = 2.808, c = 4.064 Å), and is 8.4 Å thick, with its lowest 57% of atoms held and Al outermost. Its indices are those of the usual four-atom cell, whose a is √2 times that one. In rev-vdW-DF2 it had the lowest surface energy, by only 1 to 3%, of 8 endings of 5 low-index faces that aren't polar, each in its smallest cell, at chemical potentials midway between those of the film's equilibria with its two neighbouring solids. In rev-vdW-DF2's tests of this slab with Cl, CO and an adatom, a finer k-mesh than the energies' moved an energy of adsorption by up to 0.02 eV (1.3%), a wider cell (where the site was the same) by 0.02 eV (1.4%), and more held layers by 0.09 eV (6.0%), where the percentages are of those energies' mean size. The film is taken to be this form of the crystal, though it may grow in another, or be amorphous. The clean slab has no moment in rev-vdW-DF2, but r²SCAN+rVV10 has a magnetic state that is 5 meV an atom lower, which isn't used.", "method": "Plane-wave PAW DFT in our DFT code. rev-vdW-DF2 made the structures and vibrations, from starts that learned potentials proposed, and r²SCAN+rVV10, optB88-vdW and RPBE are single points on those structures. optB88-vdW is close kin to rev-vdW-DF2, so their agreement shows little. RPBE has no dispersion, so it binds large fragments too weakly, to the slab and to each other. A star marks what is adsorbed. Energies are electronic, with no zero-point energy unless they say so. PET-MAD ran with D3 dispersion. The slab is Al48Ti36, with its lowest 48 atoms held, in a cell of 1.37 nm² by 27.5 Å, with a dipole correction. Its k-mesh is 2×2 shifted for structures and 3×3 for energies, which are extrapolated from a Gaussian smearing of 0.2 eV. Each energy had a search for lower electronic states. rev-vdW-DF2's also tested for a magnet, and the other methods have spin only where it found one. In a bond or a structure the slab's atoms are marked (s) and the layer's (l), and z is from the slab's highest atom under the layer alone. Atoms count as bonded within 1.22 times the sum of their covalent radii plus 0.1 Å, and hollows of different stacking aren't told apart. Wavenumbers are with the slab held still, so by the reduced mass the stretch of a bond to one of its atoms is too low, by up to about half where that atom is much the lighter. The layer is held still too, so the stretch of a heavy atom's bond to one of its light atoms can be several times too low. The layer's copies are spectators, and whatever the equation names is added to them. Every structure has that same count, which stay whole on the slab but are arranged anew, and its energy is taken against the layer alone, as its own search arranged it, which needn't be the lowest way. What is added can squeeze the spectators into the rest of a small cell, which can cost more than on a wide face at this coverage. Only a metal atom that is added, bare or in a complex, may bond to spectators, and not if one of its ligands is their like. Any other bond to one counts as another species, and so as another step. Whether such a layer would form, or last at a process's temperature, isn't tested here.", "the_layer_alone_in_rev-vdW-DF2": {"copies_by_their_bonds": {"F to 2 Al": 16, "F to 1 Al and 2 Ti": 8}, "copies_under_a_slab_atom": 2, "it_rebuilds_the_face": "It moves atoms of the slab by up to about 1.3 Å."}, "known_errors": ["Against 9 binding energies of H, O and small molecules on Ru, Rh and Ir, derived from measurements, the mean absolute error was 0.33 eV (29% of the mean size) in rev-vdW-DF2, 0.49 (43%) in r²SCAN+rVV10, 0.33 (29%) in optB88-vdW and 0.29 (25%) in RPBE. In rev-vdW-DF2, all of them were too strong. RPBE's error is mostly that of NH₃ and two alkanes, which it binds too weakly or not at all. In rev-vdW-DF2, 7 differences between them of over 0.2 eV (0.61 on average) were 25% off, and 100% had the right sign. So rev-vdW-DF2 missed our pass mark (0.2 eV and 25%, with differences under 50% off and 85% right in sign). Trends between faces are barely tested. No measured case had a halogen, a precursor or a large ligand, or was on Mo or a compound.", "In all 26 whole reactions that were checked against tabulated enthalpies (of metal halides, carbonyls and RuO₄), all four methods put the way from the gaseous precursor to the film too far uphill, by a mean 1.6 to 1.9 eV a molecule (47% to 57% of the mean size). Their spread doesn't show this error, and how it's shared among the steps is unknown.", "That check is of clean faces. Among spectators only two values were checked, water's binding among O on Ru and CO's barrier to burning among O on Rh (with 0.44 of a layer, against the measured 0.5), and the mean absolute error was 0.18 eV (20% of the mean size) in rev-vdW-DF2, 0.33 (37%) in r²SCAN+rVV10, 0.18 (21%) in optB88-vdW and 0.27 (30%) in RPBE. These are too few for a pass.", "A lower arrangement may exist. A fragment that is no step's reactant has seldom had such a start.", "Of 161 random states and tops on covered faces, a search twice as long from another seed found one lower by over 0.1 eV for 29 (18%), by 1.12 eV at most, and only a higher one for 25. It found one for 1 of the 2 that had none.", "In 14 random cases with no spin in the narrower cells, VASP's r²SCAN+rVV10 gave the saddles' heights over their two ends within 0.008 eV of this program's on average (1.0% of their mean size), and 0.04 eV at worst."], "search": "The learned potential PET-MAD relaxed 112 starts, and then 96 changes to the lowest. The starts brought the free molecule down onto the layer or into a hole in it, or took its poses from the clean face, so a lower form may lie behind a barrier. Some were set aside, as one of the slab's atoms left its site (62 starts); it bonded to a spectator (17 starts); a spectator rose out of contact with the slab (1 start). Another learned potential relaxed the lowest again. DFT relaxed 6 of the proposed structures.", "reaction": "TiF4(g) → TiF4*", "its_energy_eV": {"covered": {"rev-vdW-DF2": -0.3, "r²SCAN+rVV10": -0.44, "optB88-vdW": -0.45, "RPBE": 0.16, "range": "0.61 eV, 181% of their mean size (0.15 eV without RPBE)", "signs": "differ, but only by RPBE's"}, "clean": {"rev-vdW-DF2": -2.5, "r²SCAN+rVV10": -2.9, "optB88-vdW": -2.66, "RPBE": -1.49}}, "rise_from_the_clean_face_eV": {"rev-vdW-DF2": 2.2, "r²SCAN+rVV10": 2.46, "optB88-vdW": 2.2, "RPBE": 1.65, "range": "0.81 eV, 38% of their mean size (0.26 eV without RPBE)", "signs": "agree"}, "in_rev-vdW-DF2": {"bonded": "it lies clear of the slab", "bonded_on_the_clean_face": "Ti to 4 Al and 1 Ti; F to 1 Al (×4)", "bonds_to_the_slab_Å": "none, and the nearest contact is 3.49 Å", "own_bonds_Å": {"Ti1–F2": 1.77, "Ti1–F3": 1.76, "Ti1–F4": 1.76, "Ti1–F5": 1.76}, "bader_charge_e": -0.01, "bader_charges_e": {"Ti1": 2.34, "F2": -0.6, "F3": -0.59, "F4": -0.58, "F5": -0.58}, "work_function_eV": {"the_layer_alone": 4.78, "with_it": 4.89}, "wavenumbers_cm-1": "20 26 40 42 65 79 188 192 206 216 217 658 755 762 772", "to_the_nearest_spectators_Å": ["Ti1–F(l) 2.82", "F2–F(l) 2.91", "F3–F(l) 2.95"], "structure_Å": "Ti1 0.00 0.00 3.19; F2 0.32 -1.43 2.20; F3 0.50 1.48 2.37; F4 -1.66 0.08 3.75; F5 1.01 -0.15 4.62; F(l) -1.61 0.03 0.88; F(l) 0.36 -4.15 1.17; F(l) -1.63 2.65 0.69"}, "notes": ["TiF4* is bound differently on the clean face (Ti to 4 Al and 1 Ti; F to 1 Al (×4)), so the two faces' values are of unlike states."], "doubts": ["Some of these results are doubtful; see the notes after them."], "notes_on_the_results": {"doubts": ["TiF4*, with the layer, moves an atom of the slab by about 1.29 Å, so it doesn't simply lie on the face as that was cut.", "In rev-vdW-DF2 1 of 6 starts of TiF4* didn't stay as they were. The lowest of those moved an atom of the surface by 1.9 Å, 0.49 eV above the given state."]}, "run_times": ["a search for a fragment's layers with the learned potential PET-MAD (116 atoms): 7,707 s on 16 vCPUs (AMD EPYC).", "anneals by molecular dynamics, and relaxations with a learned potential, and not DFT (108 atoms): 77 s on one shared H100.", "relaxations with a learned potential, and not DFT, 2 runs (108 to 113 atoms): 2 s each on one shared H100.", "rev-vdW-DF2 relaxation of a slab in our DFT code, 11 runs (108 to 113 atoms): 86 to 545 s each on 16 vCPUs (AMD EPYC, Intel Xeon).", "rev-vdW-DF2 single point on a slab in our DFT code, with a search for lower electronic states, 6 runs (108 to 113 atoms): 22 to 1,550 s each on 16 vCPUs (AMD EPYC, Intel Xeon).", "a search for a fragment's poses with the learned potential PET-MAD (89 atoms): 943 s on 16 vCPUs (AMD EPYC).", "a search for a fragment's poses among spectators with the learned potential PET-MAD (113 atoms): 1,648 s on 16 vCPUs (Intel Xeon).", "r²SCAN+rVV10 single point on a slab in our DFT code, with a search for lower electronic states, 3 runs (108 to 113 atoms): 189 to 893 s each on 16 vCPUs (AMD EPYC, Intel Xeon).", "optB88-vdW single point on a slab in our DFT code, with a search for lower electronic states, 3 runs (108 to 113 atoms): 52 to 141 s each on 16 vCPUs (AMD EPYC, Intel Xeon).", "RPBE single point on a slab in our DFT code, with a search for lower electronic states, 3 runs (108 to 113 atoms): 47 to 73 s each on 16 vCPUs (AMD EPYC, Intel Xeon).", "rev-vdW-DF2 force constants of an adsorbate by finite differences in our DFT code (113 atoms): 748 s on 16 vCPUs (Intel Xeon)."]}